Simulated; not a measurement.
{"formula": "Ba2Bi3", "space_group": "P4/mbm", "property": "orbital make-up of the electronic states", "method": {"name": "r²SCAN+rVV10, with Löwdin's projections of the states", "program": "our DFT code", "known_error": "In our tests on 61 crystals, our DFT code and VASP agreed within 0.05 eV on a centre and 1 point on a share nine times in ten, but another choice of orbitals often changes a share by 10 to 60% of itself, and typically moves a centre by 0.1 eV, or by 0.3 for an early metal's d and 0.7 for a metal's p."}, "notes": ["Our DFT code projects the states on free atoms' orbitals, made orthogonal by Löwdin's method, and our own script averages over energy, so counts and shares are approximate.", "A shell's centre is the mean energy of the middle 80% of its filled states, over all its element's atoms, and its marks are the means around their 10% and 90% points. Its count includes its share of the bonds, so a formally empty shell has one too.", "Energies are from the Fermi level, and states are counted down to −17 eV. A shell may have gaps between its marks, so its centre is a mean and needn't be a level. Weight in a distant band can pull a mark far out, and the centre too.", "Densities of states are of both spins, and are converged to about 5%, except beside narrow peaks and in dips. Those at the Fermi level are averaged over about 0.1 eV, so beside a steep edge they take in its tail.", "The rest of the states lies in shells that aren't named, such as most elements' outer s, or in no orbital, as between the atoms. Most metals' empty p shells aren't projected on, so their neighbours' counts and shares take in part of that weight.", "The empty d shell of Ba is projected on for the shares, and not for the counts.", "The d shell of Ba is wide enough to take in part of the neighbours' states, so its weight at the Fermi level can be too high.", "These states are calculated without spin–orbit coupling, which would split Ba 5p and Bi 6p."], "caution": "The crystal's structure or ground state is in some doubt; see the notes after the results.", "structure": {"cell": {"a": 8.676, "c": 5.102}, "sites": [["Ba", "4g", 0.176, 0.676, 0], ["Bi", "2b", 0, 0, 0.5], ["Bi", "4h", 0.3724, 0.8724, 0.5]], "relaxed_in": "r²SCAN+rVV10", "starting_structure": "a calculated one from the Alexandria database"}, "values": {"filled_shells": {"Ba 5p": {"electrons_per_atom": 6.0, "centre_eV": -14.19, "lower_mark_eV": -14.4, "upper_mark_eV": -13.8}, "Bi 6s": {"electrons_per_atom": 1.9, "centre_eV": -10.71, "lower_mark_eV": -12.0, "upper_mark_eV": -8.2}, "Bi 6p": {"electrons_per_atom": 3.9, "centre_eV": -2.29, "lower_mark_eV": -4.9, "upper_mark_eV": -0.7}}, "states_at_the_fermi_level_per_eV_per_atom": 0.59, "mean_states_per_eV_per_atom_in_ranges_from_the_fermi_level": {"−1.5 to 0 eV": 0.43, "−0.3 to 0 eV": 0.55, "0 to 0.3 eV": 0.57, "0 to 1.5 eV": 0.49}, "shares_at_the_fermi_level_percent": {"Bi 6p": 68, "Ba 5d": 22, "Bi 6s": 6, "the rest": 5}, "states_at_the_fermi_level_per_eV_per_atom_of_its_element": {"Ba 5d": 0.32, "Bi 6s": 0.055, "Bi 6p": 0.67}}, "ground_state": {"method": "r²SCAN+rVV10", "program": "our DFT code", "energy_above_hull_meV_per_atom": 57, "magnetic_order": "none"}, "notes_on_the_results": {"notes": ["Within 1.5 eV of the Fermi level the density of states, per eV and atom and averaged over about 0.1 eV, is highest (0.98) at the lower end of that range. Within 1.5 eV of the Fermi level it is lowest (0.16) at +0.45 eV.", "The remaining notes are on the crystal's structure and ground state.", "The crystal lies 57 meV per atom above another structure of this formula, a measured one (COD 4311686) in space group Immm.", "Spin–orbit coupling takes the ground state's density of states at the Fermi level from 0.59 to 0.88 per eV per atom. So large a change may come from a sharp peak, and is then unreliable."]}, "run_times": {"this_property": ["Our DFT code, r²SCAN+rVV10 single point with density of states, 2 runs (10 atoms, 112 k-points, 832-point k-mesh for the density of states): 30 to 41 s each on 16 vCPUs (Intel Xeon).", "Of these, the runs added for the analysis of the shells (methods run: r²SCAN+rVV10) used 11 vCPU-minutes.", "Of these, the runs added for the analysis of the Fermi level (methods run: r²SCAN+rVV10) used 8.0 vCPU-minutes.", "A calculation may also rest on runs that weren't added for it."]}}